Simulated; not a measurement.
{"material": "amorphous HfAl₂O₅", "defect": "Se in place of O", "method": "These results are calculated by density functional theory, in the hybrid HSE06 unless a key names another functional. The film is modelled by 6 periodic cells, with no surface, which were chosen from 8 for a low energy and a wide gap. First the learned potential PET-MAD-S 1.6 quenched them from the melt at about 70 K/ps, with springs to keep hot anions from pairing. r²SCAN then aged each by keeping whichever of over 100 local disturbances lowered it, and r²SCAN+rVV10 relaxed it to zero stress. Plain r²SCAN then relaxed its atoms once more. Each site is a random O atom of a cell. The film only relaxes about the defect, and isn't melted or annealed with it, so an impurity that was there during growth may be bonded otherwise. Our plane-wave PAW DFT code relaxed each charge at fixed volume and spin, first in r²SCAN (500 eV) from distorted starts and from the neighbouring charges' structures, and then in HSE06 (450 eV) from the best of those, at the k-point (¼, ¼, ¼), with Γ too for the band edges. Spin–orbit coupling and zero-point motion are left out. Charged cells have Kumagai and Oba's correction, and vertical levels that of Gake et al., both in our own code, with the film's dielectric constants from perturbation theory in r²SCAN, at Γ in one to three of its cells.", "known_error": "In our tests, mostly on vacancies, H and main-group guests in oxides and nitrides, a site's thermodynamic level in HSE06 moved by 0.05 eV in VASP at the same structures (root mean square), by 0.2 in a cell four times as large, and by 0.2 with 60% more starts, which moved a mean of six sites by 0.1. Most hardly moved, and a few by 1 eV or more. Those starts moved HSE06's vertical levels by 0.4 eV, and formation energies in both HSE06 and r²SCAN by 0.2, apart from two sites in Si₃N₄. Where we compared them, HSE06's gaps of such cells lay from about 1.5 eV under measured ones (SiO₂ and AlN) to about 1 over (Nb₂O₅), so whether a level near an edge is in a real film's gap isn't settled.", "check_against_measurements": "In HSE06, eleven vertical levels in amorphous oxides were 0.9 eV from measured absorption, photoemission and detrapping energies (root mean square), which misses our bar of 0.6, though an absorption also has the attraction that these leave out. The error in a change was 1.2 eV, against 2.1 for predicting none. HSE06's thermodynamic levels in two silicate glasses failed against redox potentials in melts: under 80% of pairs were in order, and changes were worse than predicting none. A melt compensates each charge and these cells don't, and the errors follow the defect's charge, by about 1 eV for each unit.", "definitions": "A level is the Fermi level at which two relaxed charges are equal in energy, whatever barrier lies between them. A vertical level keeps the atoms of its first charge, and has no attraction between electron and hole. Each method's edges are its own highest filled and lowest empty levels of the same cell with nothing added. They can be tail states, and they and the film's own traps can lie on the miscoordinated atoms that a fast quench leaves. U is the level at which a charge gains an electron less that at which it loses one. It is given only at sites where every carrier is on or beside the defect, so its mean needn't be the difference of the mean levels. A carrier counts as spread if under about half of it lies in a sphere of 15 atoms' volume. So small a cell can't hold a shallow, hydrogen-like state. A state with no unpaired electron is spin-restricted. Each method has its own state of each charge, which is the lowest that it found, except that one with a spread carrier has to be 0.7 eV lower to count, and one with a carrier trapped elsewhere 0.5 eV. Charges that weren't tried can be lower, as the film itself can trap further carriers. A bond is any contact within 0.45 Å of the covalent radii's sum that no third atom bridges at over 80°. Formation energies have the Fermi level at the method's own valence edge, and exchange atoms with trigonal Se and O₂ molecules. They leave out what the glass itself gained, where undoing the defect shows a gain. An atom's spin or share is that in its Voronoi cell.", "charges_tried": ["+2", "+1", "0", "−1"], "site": "4 of 6", "place_angstrom": [10.08, 5.15, 7.61], "bonds_of_the_O_that_was_there_in_r2scan": "Al at 1.76, Al at 1.93, Hf at 2.06 Å", "the_host_cells_atoms_by_number_of_bonds_in_r2scan": {"Al": {"4": 11, "5": 14, "6": 3}, "Hf": {"5": 1, "6": 5, "7": 7, "8": 1}, "O": {"3": 56, "4": 14}}, "structure_before_relaxing_made_from_the_r2scan_host": {"lattice_angstrom": [[10.934, -0.14, -0.253], [-0.141, 10.723, 0.307], [-0.256, 0.307, 10.741]], "positions_angstrom": {"Al1": [0.9, 2.64, 5.91], "Al2": [6.84, 1.38, 4.79], "Al3": [3.0, 7.56, 7.32], "Al4": [10.13, 5.94, 3.9], "Al5": [8.46, 6.09, 8.1], "Al6": [3.9, 10.09, 0.85], "Al7": [1.89, 6.0, 2.63], "Al8": [7.35, 5.9, 5.12], "Al9": [3.39, 3.3, 1.44], "Al10": [8.33, 7.01, 1.86], "Al11": [2.04, 9.38, 3.43], "Al12": [5.08, 3.22, 9.23], "Al13": [4.95, 5.26, 10.71], "Al14": [5.94, 6.22, 2.27], "Al15": [8.97, 0.22, 1.01], "Al16": [9.82, 8.04, 5.86], "Al17": [10.55, 1.04, 7.69], "Al18": [1.89, 9.73, 9.58], "Al19": [10.2, 8.96, 8.16], "Al20": [4.28, 7.53, 0.59], "Al21": [4.8, 0.83, 2.6], "Al22": [3.01, 4.69, 5.43], "Al23": [5.06, 3.91, 3.64], "Al24": [5.84, 6.25, 7.98], "Al25": [6.7, 0.94, -0.03], "Al26": [0.56, 5.75, 6.93], "Al27": [4.24, 2.04, 6.36], "Al28": [8.37, 3.32, 3.87], "Hf29": [4.0, 7.22, 4.4], "Hf30": [5.2, 9.39, 6.72], "Hf31": [0.33, 3.38, 2.32], "Hf32": [2.12, 2.41, 9.11], "Hf33": [7.44, 0.82, 7.65], "Hf34": [1.56, 6.05, 10.22], "Hf35": [10.25, 0.5, 3.95], "Hf36": [8.27, 3.82, 0.59], "Hf37": [10.69, 8.16, 0.79], "Hf38": [6.69, 8.68, 10.14], "Hf39": [0.94, 0.61, 0.81], "Hf40": [10.09, 3.58, 8.93], "Hf41": [7.44, 9.19, 4.22], "Hf42": [1.86, 10.45, 6.56], "O43": [3.47, 10.21, 2.67], "O44": [1.66, 6.58, 8.1], "O45": [9.22, 10.41, 8.23], "O46": [0.13, 1.85, 9.86], "O47": [1.21, 11.11, 8.51], "O48": [4.93, 4.64, 1.82], "O49": [6.63, 3.05, 3.89], "O50": [6.11, 0.31, 3.58], "O51": [8.25, 7.4, 5.01], "O52": [1.39, 4.44, 6.02], "O53": [7.1, 5.65, 6.84], "O54": [1.16, 10.37, 4.58], "O55": [1.91, 2.19, 1.54], "O56": [6.97, 10.4, 6.09], "O57": [7.01, 7.81, 2.64], "O58": [2.44, 1.8, 5.98], "O59": [3.19, 5.27, 3.77], "O60": [5.22, 0.73, 0.87], "O61": [6.11, 3.84, 10.69], "O62": [9.22, 3.45, 2.39], "O63": [10.06, 10.07, 0.39], "O64": [6.19, 1.78, 9.06], "O65": [8.75, 7.68, 0.3], "O66": [9.27, 7.61, 7.56], "O67": [0.29, 8.8, 9.83], "O68": [1.02, 6.71, 1.07], "O69": [3.43, 6.35, 10.47], "O70": [-0.01, 1.0, 6.14], "O71": [8.74, 4.92, 4.53], "O72": [2.76, 9.15, 8.17], "O73": [6.19, 1.91, 6.39], "O74": [0.29, 9.06, 6.97], "O75": [4.41, 7.23, 2.35], "O76": [7.53, 10.19, 0.2], "O77": [0.53, 2.8, 7.7], "O78": [6.3, 9.81, 8.47], "O79": [2.5, 0.6, 10.35], "O80": [4.18, 0.24, 6.24], "O81": [8.42, 4.79, 9.39], "O82": [3.49, 6.19, 6.14], "O83": [5.21, 9.02, 0.2], "O84": [3.61, 3.36, 10.44], "O85": [7.11, 7.07, 8.9], "O86": [5.04, 4.98, 8.83], "O87": [10.49, 1.15, 1.88], "O88": [10.36, 3.62, 0.23], "O89": [-0.1, 6.77, 5.61], "O90": [3.15, 8.67, 5.77], "O91": [0.32, 2.59, 4.22], "O92": [8.98, 2.14, 7.96], "O93": [8.61, 1.71, 4.59], "O94": [7.62, 5.42, 1.79], "O95": [0.99, 9.52, 2.05], "O96": [8.11, 1.76, 0.65], "O97": [5.64, 8.34, 5.02], "O98": [4.2, 2.47, 2.83], "O99": [4.32, 3.54, 5.32], "O100": [2.15, 4.62, 1.44], "O101": [9.31, 9.54, 5.07], "O102": [4.77, 7.62, 7.74], "O103": [9.88, 7.18, 2.62], "O104": [5.92, 6.62, 0.36], "O105": [5.86, 5.68, 4.08], "O106": [2.15, 7.62, 3.52], "O107": [1.23, 4.25, 9.55], "O108": [3.85, 2.57, 8.04], "O109": [8.52, 10.3, 2.91], "O110": [0.46, 5.19, 3.32], "O111": [2.63, 8.92, 11.02], "Se112": [10.08, 5.15, 7.61]}}, "gap_in_hse06_ev": 5.54, "gap_in_r2scan_ev": 4.41, "levels": [{"charges": "+2/+1", "above_valence_edge_in_hse06_ev": 2.27, "below_conduction_edge_in_hse06_ev": 3.27, "above_valence_edge_in_r2scan_ev": 1.29}, {"charges": "+1/0", "above_valence_edge_in_hse06_ev": 1.58, "below_conduction_edge_in_hse06_ev": 3.96, "above_valence_edge_in_r2scan_ev": 0.85}, {"charges": "0/−1", "above_valence_edge_in_hse06_ev": 4.77, "below_conduction_edge_in_hse06_ev": 0.77, "above_valence_edge_in_r2scan_ev": 3.89, "notes_on_hse06": ["Here a carrier lies mainly on the film's atoms beyond the defect's first neighbours at charge −1, in a trap that the film has anyway or that the defect made."]}, {"charges": "+2/0", "above_valence_edge_in_hse06_ev": 1.92, "below_conduction_edge_in_hse06_ev": 3.61, "above_valence_edge_in_r2scan_ev": 1.07}], "vertical_levels": [{"from_charge": "+1", "to_charge": "+2", "above_valence_edge_in_hse06_ev": -0.2, "below_conduction_edge_in_hse06_ev": 5.74, "notes_on_hse06": ["Here it lies within the valence band."]}, {"from_charge": "+1", "to_charge": "0", "above_valence_edge_in_hse06_ev": 2.95, "below_conduction_edge_in_hse06_ev": 2.58}, {"from_charge": "0", "to_charge": "+1", "above_valence_edge_in_hse06_ev": 0.45, "below_conduction_edge_in_hse06_ev": 5.08}], "u_by_charge_in_hse06_ev": {"+1": -0.69}, "states_in_hse06": [{"charge": "+2", "unpaired_electrons": 0, "carriers": "on or beside the defect", "lowest_of_the_charges_tried_at_fermi_levels": "below 1.92 eV", "formation_energy_in_r2scan_ev": 3.35, "correction_included_in_hse06_ev": 0.74, "bonds_of_the_added_Se": "O at 1.91, Al at 2.78 Å", "new_bonds_between_anions": ["O92–Se112 at 1.91 Å"], "other_minima": [{"uncorrected_energy_over_this_in_hse06_ev": 1.1, "unpaired_electrons": 2}], "unpaired_electrons_tried_in_either_method": [0, 2], "starts": {"HSE06": 2, "r²SCAN": 12}, "largest_force_ev_per_angstrom": 0.048, "relaxed_positions_of_atoms_that_moved_over_0.15_angstrom": {"Al3": [2.93, 7.71, 7.26], "Al5": [8.31, 6.33, 8.17], "Al19": [10.4, 9.05, 8.12], "Al26": [1.13, 5.99, 6.51], "Hf32": [2.22, 2.6, 9.43], "Hf34": [1.5, 6.42, 10.11], "Hf40": [10.29, 3.59, 9.03], "O44": [1.59, 6.73, 8.05], "O47": [0.84, 10.66, 8.57], "O53": [7.08, 5.81, 6.86], "O55": [2.04, 2.21, 1.11], "O61": [6.25, 3.97, 10.56], "O67": [0.35, 8.48, 9.83], "O74": [0.36, 8.95, 6.83], "O77": [0.8, 2.69, 7.88], "O79": [2.53, 0.57, 10.21], "O81": [8.82, 5.07, 9.33], "O82": [2.92, 6.28, 6.03], "O84": [3.75, 3.6, 10.49], "O85": [6.96, 7.16, 8.92], "O92": [9.11, 2.23, 7.82], "O93": [8.58, 1.6, 4.43], "O100": [2.13, 4.52, 1.67], "O102": [4.69, 7.53, 7.47], "O107": [1.19, 4.53, 9.58], "Se112": [9.18, 3.63, 6.52]}}, {"charge": "+1", "unpaired_electrons": 1, "carriers": "on or beside the defect", "formation_energy_in_r2scan_ev": 4.64, "correction_included_in_hse06_ev": 0.32, "bonds_of_the_added_Se": "Al at 2.40, Hf at 2.69, Al at 2.79 Å", "atoms_with_most_spin": [{"atom": "Se112", "spin": 0.61}, {"atom": "O77", "spin": 0.12, "from_the_added_atom_angstrom": 2.6, "bonds": "Al at 1.87, Al at 1.92, Hf at 2.16, Hf at 2.21 Å"}], "unpaired_electrons_tried_in_either_method": [1], "starts": {"HSE06": 1, "r²SCAN": 13}, "largest_force_ev_per_angstrom": 0.04, "relaxed_positions_of_atoms_that_moved_over_0.15_angstrom": {"Al5": [8.25, 6.12, 8.13], "Al24": [5.69, 6.28, 7.94], "Al26": [0.69, 5.74, 6.74], "Hf39": [1.04, 0.59, 0.93], "Hf40": [10.14, 3.42, 9.09], "O45": [9.21, 10.24, 8.2], "O46": [0.24, 1.91, 10.03], "O52": [1.54, 4.36, 6.04], "O53": [6.96, 5.71, 6.81], "O66": [9.4, 7.36, 7.59], "O71": [8.62, 5.06, 4.36], "O81": [8.61, 4.89, 9.38], "O92": [9.02, 1.94, 8.18], "Se112": [9.64, 4.26, 6.59]}}, {"charge": "0", "unpaired_electrons": 0, "lowest_of_the_charges_tried_at_fermi_levels": "above 1.92 eV and below 4.77 eV", "formation_energy_in_r2scan_ev": 5.48, "bonds_of_the_added_Se": "Al at 2.31, Al at 2.45, Hf at 2.57 Å", "unpaired_electrons_tried_in_either_method": [0], "starts": {"HSE06": 1, "r²SCAN": 9}, "largest_force_ev_per_angstrom": 0.029, "relaxed_positions_of_atoms_that_moved_over_0.15_angstrom": {"Al5": [8.28, 6.11, 8.06], "Al24": [5.69, 6.28, 7.94], "Al26": [0.66, 5.77, 6.75], "Hf40": [10.14, 3.45, 9.03], "O53": [6.87, 5.74, 6.77], "O71": [8.6, 5.09, 4.25], "O81": [8.58, 4.91, 9.42], "O89": [-0.03, 6.87, 5.49], "O92": [9.01, 1.96, 8.17], "Se112": [9.59, 4.51, 6.75]}}, {"charge": "−1", "unpaired_electrons": 1, "carriers": "some trapped elsewhere in the film", "lowest_of_the_charges_tried_at_fermi_levels": "above 4.77 eV", "formation_energy_in_r2scan_ev": 9.37, "correction_included_in_hse06_ev": -0.02, "bonds_of_the_added_Se": "Al at 2.32, Al at 2.47, Hf at 2.59 Å", "atoms_with_most_spin": [{"atom": "Hf34", "spin": 0.29, "from_the_added_atom_angstrom": 4.6, "bonds": "O at 1.94, O at 1.98, O at 2.04, O at 2.28, O at 2.32 Å"}, {"atom": "Hf40", "spin": 0.23, "from_the_added_atom_angstrom": 2.6, "bonds": "O at 2.04, O at 2.14, O at 2.15, O at 2.17, O at 2.19, O at 2.23, Se at 2.59 Å"}], "unpaired_electrons_tried_in_either_method": [1], "starts": {"HSE06": 3, "r²SCAN": 10}, "largest_force_ev_per_angstrom": 0.033, "relaxed_positions_of_atoms_that_moved_over_0.15_angstrom": {"Al5": [8.3, 6.09, 8.06], "Al8": [7.27, 6.02, 5.06], "Al24": [5.7, 6.28, 7.94], "Al26": [0.61, 5.76, 6.79], "O53": [6.87, 5.76, 6.75], "O71": [8.57, 5.14, 4.19], "O89": [-0.04, 6.88, 5.5], "O92": [9.02, 2.02, 8.13], "O107": [1.35, 4.14, 9.63], "Se112": [9.53, 4.47, 6.66]}}]}